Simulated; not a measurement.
{"formula": "RhIr2Pd", "space_group": "R-3m", "property": "orbital make-up of the electronic states", "method": {"name": "r²SCAN, with Löwdin's projections of the states", "program": "our DFT code", "known_error": "In our tests on 61 crystals, our DFT code and VASP agreed within 0.05 eV on a centre and 1 point on a share nine times in ten, but another choice of orbitals often changes a share by 10 to 60% of itself, and typically moves a centre by 0.1 eV, or by 0.3 for an early metal's d and 0.7 for a metal's p."}, "notes": ["Our DFT code projects the states on free atoms' orbitals, made orthogonal by Löwdin's method, and our own script averages over energy, so counts and shares are approximate.", "A shell's centre is the mean energy of the middle 80% of its filled states, over all its element's atoms, and its marks are the means around their 10% and 90% points. Its count includes its share of the bonds, so a formally empty shell has one too.", "Energies are from the Fermi level, and states are counted down to −12 eV. A shell may have gaps between its marks, so its centre is a mean and needn't be a level. Weight in a distant band can pull a mark far out, and the centre too.", "Densities of states are of both spins, and are converged to about 5%, except beside narrow peaks and in dips. Those at the Fermi level are averaged over about 0.1 eV, so beside a steep edge they take in its tail.", "The rest of the states lies in shells that aren't named, such as most elements' outer s, or in no orbital, as between the atoms. Most metals' empty p shells aren't projected on, so their neighbours' counts and shares take in part of that weight.", "These states are calculated without spin–orbit coupling, which would split Ir 5d."], "structure": {"cell": {"a": 2.719, "c": 26.635}, "sites": [["Rh", "3a", 0, 0, 0], ["Ir", "6c", 0, 0, 0.2521], ["Pd", "3b", 0, 0, 0.5]], "relaxed_in": "r²SCAN", "starting_structure": "a calculated one from the Alexandria database"}, "values": {"filled_shells": {"Rh 4d": {"electrons_per_atom": 8.1, "centre_eV": -3.44, "lower_mark_eV": -6.1, "upper_mark_eV": -0.8}, "Ir 5d": {"electrons_per_atom": 7.8, "centre_eV": -3.56, "lower_mark_eV": -6.3, "upper_mark_eV": -0.7}, "Pd 4d": {"electrons_per_atom": 9.2, "centre_eV": -3.25, "lower_mark_eV": -5.7, "upper_mark_eV": -0.9}}, "states_at_the_fermi_level_per_eV_per_atom": 1.24, "mean_states_per_eV_per_atom_in_ranges_from_the_fermi_level": {"−1.5 to 0 eV": 1.13, "−0.3 to 0 eV": 1.12, "0 to 0.3 eV": 1.31, "0 to 1.5 eV": 0.92}, "shares_at_the_fermi_level_percent": {"Ir 5d": 45, "Rh 4d": 30, "Pd 4d": 20, "the rest": 5}, "states_at_the_fermi_level_per_eV_per_atom_of_its_element": {"Rh 4d": 1.5, "Ir 5d": 1.1, "Pd 4d": 0.99}}, "ground_state": {"method": "r²SCAN", "program": "our DFT code", "energy_above_hull_meV_per_atom": 67, "magnetic_order": "none"}, "notes_on_the_results": {"notes": ["Within 1.5 eV of the Fermi level the density of states, per eV and atom and averaged over about 0.1 eV, is highest (1.41) at +0.10 eV. Within 1.5 eV of the Fermi level it is lowest (0.28) at the upper end of that range."]}, "run_times": {"this_property": ["Our DFT code, r²SCAN single point with density of states (4 atoms, 15×15×15 k-mesh, 28×28×28 k-mesh for the density of states): 19 s on 16 vCPUs (AMD EPYC)."]}}